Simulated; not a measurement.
{"formula": "Sc2Ru5AlB2", "space_group": "P4/mbm", "property": "optical response and colour of a metal", "method": {"name": "r²SCAN", "program": "dft", "known_error": "In our tests on 21 metals, its reflectance near 633 nm missed the measured one by 4 percentage points in the median, but by 19 to 28 in copper, TiN and AuAl₂, and in an earlier test by 38 in VN."}, "notes": ["The spectrum is that of independent particles, without local fields or spin–orbit coupling. The free electrons' damping isn't calculated, but taken as 0.1 eV. The transitions between bands are smeared by 0.1 eV, and their lifetimes, which would smooth peaks and dips, are left out.", "A reflectance is a flat surface's at normal incidence, and the colour is that of its mirror reflection in daylight. They and ε are means over polarisations. The film is free-standing and has that mean ε, and the sunlight is AM1.5G. The sphere is far smaller than the wavelength, and a value for a range is a mean over photon energy. The dip is the lowest clear local minimum from 390 to 750 nm, and its place is only rough.", "The lowest plasmon is taken as the first energy at which ε₁ rises through zero with an ε₂ under 2, or under 5 if that zero is sharp. The strongest peak of energy loss can lie far higher. Over 8 eV ε₁ often grazes zero, so the plasmon can be many eV wide, and another zero could have counted. Its energy hasn't been tested against measurement."], "structure": {"cell": {"a": 9.311, "c": 3.013}, "sites": [["Sc", "4g", 0.1751, 0.6751, 0], ["Ru", "2c", 0, 0.5, 0.5], ["Ru", "8j", 0.0702, 0.2149, 0.5], ["Al", "2a", 0, 0, 0], ["B", "4g", 0.3743, 0.8743, 0]], "relaxed_in": "r²SCAN", "starting_structure": "a calculated one from the Alexandria database"}, "values": {"unscreened_plasma_energy_of_free_electrons_eV": 3.85, "least_unscreened_plasma_energy_over_polarisations_eV": 2.37, "polarisation_of_plasmon_and_onset": "along c", "lowest_plasmon_eV": 22.05, "interband_onset_eV": null, "reflectance_percent": {"450 nm": 42, "550 nm": 36, "633 nm": 48, "650 nm": 49}, "permittivity_at_633_nm": {"ε1": -0.6, "ε2": 12}, "dip_in_reflectance": {"wavelength_nm": 530, "reflectance_percent": 36}, "interband_ε2": {"0.5 eV": 101, "0.75 eV": 63, "1 eV": 37, "1.25 eV": 21, "1.5 eV": 14, "2 eV": 11, "3 eV": 16, "5 eV": 11}, "plasmonic_quality_−ε1/ε2_at_633_nm": 0.05, "colour_CIELAB": {"L*": 69, "a*": 11, "b*": -2, "C*": 11}, "sunlight_absorbed_by_an_opaque_piece_percent": 42, "daylight_through_a_10_nm_film_percent": 39, "width_of_hyperbolic_range_eV": 0.0, "absorption_of_a_small_sphere_in_water_um2_per_um3": {"400 to 700 nm": 14, "700 to 1350 nm": 7.2}, "mean_interband_ε2_from_800_to_2500_nm": 44}, "ground_state": {"method": "r²SCAN", "program": "dft", "energy_above_hull_meV_per_atom": 0, "magnetic_order": "none"}, "notes_on_the_results": {"notes": ["The free electrons' plasma energy is 3.85 eV (2.4 across c and 5.8 along c). The plasmon is given for light polarised along c, where the crystal conducts best. That polarisation's ε₁ first rises through zero at 1.65 eV, but with an ε₂ of 7.9 that is too damped to count as a plasmon. The lowest zero that is sharp, or has little loss, is the plasmon at 22.05 eV.", "Up to 8 eV, the mean ε₂ of the transitions between bands has a local peak of 19 at 3.4 eV. For light polarised along c, the ε₂ of the transitions between bands is already over 1 at 0.3 eV, the lowest energy that is looked at, so no onset is given. A clear window, in which it stays under 1 just above the plasmon, is looked for only where the plasmon lies under 5 eV.", "At 633 nm, by axis, ε is −4.0 + 12i across c and 6.3 + 11i along c. Depending on the polarisation, it reflects 53% across c and 38% along c, a contrast of 15 points.", "Between 0.5 and 5 eV, a small sphere of it in water absorbs with its most prominent peak at 2.12 eV, where its cross-section for each volume is 20 μm² per μm³ and ε is −0.69 + 8.4i for the polarisation that absorbs most. By 5 eV that cross-section has risen further, to 48. The sphere's plasmon needs ε₁ near −3.5 and a small ε₂.", "From 3.77 eV to 4.32 eV, ε₁ is negative for one polarisation and positive for another, and that is the widest of several such stretches. But to count as hyperbolic it has to be larger in size than ε₂ in both, and no such range is 0.05 eV wide. Within that stretch it comes nearest at 4.12 eV, where ε is 1.6 + 14i across c and −3.0 + 15i along c."]}, "run_times": {"this_property": ["r²SCAN single point with independent-particle optics (20 atoms, 224 k-points, 112-point k-mesh for the optics, 266 bands, k·p interpolation between the k-points): 2.2 min on 4 vCPUs (AMD EPYC)."]}}